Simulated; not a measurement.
{"material": "amorphous SiO₂/largely crystalline HfO₂ with an oxide layer of 50% B and 50% Bi", "family": "dipole layers between amorphous silica and largely crystalline hafnia", "design": {"dopant": "Bi", "codopant": "B", "share": 50}, "added_cations_1e14_per_cm2": {"B": 3.63, "Bi": 3.63}, "method": "Learned potentials made this structure. NEP89 quenched the two films, and PET-MAD relaxed them, and then, with every mass set to 25 u, melted the middle of the stack at 5000 K, held it at 3200 K for 4.5 ps, cooled it to 1400 K in 9 ps and then to 100 K, and relaxed it. r²SCAN at 500 eV (PAW, Γ point, dipole correction) then relaxed it for up to 12 steps, towards 0.12 eV/Å. Atoms tagged 0 stayed where the potentials put them, and those tagged 2 moved as one body. The undoped stacks' and crystalline oxides' values were calculated beforehand in the DFT code, with the same PAW files. A threshold shift is the vacuum step of a blank, which is the same stack with a layer of HfO₂, less this stack's.", "check_against_measurements": "This method missed its check: for six elements, differences between mean shifts were 0.32 V off, where 0.25 was allowed and predicting no change gives 0.44. That supports a large change's direction, and not its size. The other quantities are unchecked. No measured shift was compared for B. No measured shift was compared for Bi.", "limits": "There is no silicon channel, gate metal or fixed charge, and the layer was put at the interface by hand. The potentials have no explicit long-range electrostatics. PET-MAD's energies favour large dipoles more than r²SCAN's do, so it probably exaggerates differences between layers. The slab's free faces can set its gap. The melt's height is fixed by an assumed volume for each oxide, which the added thickness mostly repeats.", "note": "This is one small glass. Its step scatters from glass to glass by 0.6 to 1.2 V, depending on the layer, so only the mean of many is a prediction. A state's shares are as the DFT code divides it among the atoms, and another division would give other shares.", "zero_of_the_shifts": "The blank only adds HfO₂ to HfO₂, which should shift nothing, yet its vacuum step lies 0.26 ± 0.05 V from that of the stack with no layer, for an unknown cause. So the zero of these shifts is unsure by about that much, and those from the blank were mostly more negative than the measured ones.", "threshold_shift_of_all_cells_V": {"mean": -0.601, "standard_error": 0.066, "cells": 128, "mean_from_the_stack_with_no_layer": -0.336}, "r2SCAN": {"vacuum_step_hafnia_less_silica_eV": -2.03, "slab_gap_eV": 4.207, "highest_filled_state_shares": {"Si": 0.0, "O": 0.79, "Hf": 0.03, "B": 0.01, "Bi": 0.18}, "lowest_empty_state_shares": {"Si": 0.01, "O": 0.42, "Hf": 0.05, "B": 0.04, "Bi": 0.48}, "threshold_shift_V": -0.372, "largest_force_left_eV_per_angstrom": 0.443, "dopants": {"B": {"effective_coordination_number": 2.73, "oxygen_bond_angstrom": 1.351, "share_of_its_oxygens_on_Si": 0.36, "share_of_its_oxygens_on_Hf": 0.45}, "Bi": {"effective_coordination_number": 3.19, "oxygen_bond_angstrom": 2.134, "share_of_its_oxygens_on_Si": 0.1, "share_of_its_oxygens_on_Hf": 0.6}}, "Si_O_Si_bridges": 45, "oxygens_on_one_Si": 7, "O_O_bonds": 0}, "structure_from_the_learned_potentials": {"cell_angstrom": [10.5, 10.5, 29.0], "elements": "Si O O O O O Si Si Si O O Si O O O O Si O Si O O Si Si O O O Si O O Si O O Si Si O Si O Si O O Si Si Si O O O O O Si O O O O O O O O O Si O O O Si O Si O Si O O O Si O Hf Hf Hf O O O O O O O O O O O O Hf Hf Hf O O Hf Hf Hf O Hf Hf O Hf Hf O O O O O Hf O O O Hf Hf O Hf O O O Hf O Hf O O O O O O O O Hf O O O O O O Hf Hf Hf O Hf O O O O B O O O O B B Bi O Bi O O O O O B O Bi Bi O", "tags": "11100010111010010101100000010100011110001100100101010010101101101001010122221122211221111112112221212121112211112111221221111222221221212221112211111111111111111111", "positions_angstrom": [[0.688, 5.982, 12.558], [8.98, 5.303, 9.765], [4.452, 0.066, 10.084], [1.648, 9.165, 5.517], [3.771, 7.743, 5.139], [7.476, 1.032, 5.78], [3.687, 2.406, 12.146], [8.667, 5.42, 8.193], [7.734, 5.084, 10.786], [8.68, 8.187, 10.006], [6.957, 3.845, 10.137], [5.131, 8.196, 5.926], [1.885, 7.123, 12.074], [7.151, 5.95, 8.073], [3.136, 3.356, 7.082], [6.805, 6.436, 10.813], [9.757, 3.975, 6.171], [8.271, 4.72, 12.258], [4.71, 3.02, 7.054], [5.017, 2.709, 11.303], [1.938, 4.35, 9.218], [0.182, 9.459, 6.133], [2.316, 7.725, 5.835], [6.136, 0.165, 7.802], [9.752, 8.157, 5.796], [8.655, 4.036, 7.359], [6.038, 0.501, 6.243], [2.398, 9.532, 11.223], [9.465, 2.635, 5.366], [2.033, 4.156, 10.807], [4.958, 1.707, 6.116], [1.26, 6.576, 5.416], [10.224, 6.617, 5.981], [3.883, 10.083, 11.538], [3.63, 3.411, 13.432], [5.94, 2.63, 9.992], [9.785, 5.673, 16.547], [5.891, 5.716, 7.084], [1.317, 1.88, 8.384], [0.708, 3.971, 6.888], [5.923, 10.426, 9.374], [3.428, 5.024, 13.072], [0.189, 0.71, 8.543], [9.818, 6.382, 7.552], [7.193, 8.498, 12.244], [0.458, 9.828, 7.709], [9.933, 0.17, 5.417], [6.728, 1.195, 10.033], [9.016, 1.282, 6.134], [2.366, 2.612, 11.207], [6.062, 6.858, 5.91], [0.791, 8.002, 9.909], [9.345, 1.273, 7.754], [4.539, 5.926, 7.976], [3.435, 7.538, 9.814], [2.402, 7.455, 7.446], [9.932, 6.95, 11.952], [9.585, 5.311, 5.243], [2.18, 7.99, 10.747], [3.292, 4.987, 11.43], [4.741, 8.423, 7.497], [4.673, 8.917, 12.29], [10.011, 8.142, 10.884], [5.104, 2.772, 8.599], [7.23, 8.022, 10.719], [5.697, 9.625, 5.42], [1.774, 3.389, 7.953], [0.705, 4.729, 11.495], [5.662, 4.224, 6.485], [4.656, 5.939, 13.476], [3.788, 7.325, 8.252], [6.332, 8.918, 9.735], [4.445, 4.519, 23.421], [7.945, 9.771, 23.439], [6.194, 1.854, 22.324], [7.945, 0.739, 22.047], [2.653, 7.284, 20.238], [4.81, 9.934, 18.469], [6.196, 8.477, 23.808], [4.446, 3.266, 21.836], [7.948, 8.52, 21.854], [10.133, 9.484, 11.825], [1.188, 0.495, 17.567], [6.192, 5.666, 23.854], [6.191, 0.42, 23.86], [6.5, 0.718, 15.828], [5.817, 4.515, 19.197], [2.485, 6.06, 18.415], [4.35, 8.437, 19.713], [5.672, 7.649, 13.442], [7.359, 10.295, 18.797], [4.445, 0.738, 22.039], [9.746, 6.281, 18.432], [1.018, 3.21, 19.628], [4.444, 9.773, 23.436], [0.944, 0.74, 22.04], [0.944, 4.52, 23.426], [6.447, 6.27, 18.402], [4.447, 8.518, 21.853], [7.814, 3.268, 19.612], [7.943, 4.518, 23.425], [8.192, 5.169, 19.074], [2.694, 0.423, 23.857], [7.56, 2.483, 17.883], [4.448, 2.034, 18.004], [2.654, 1.915, 20.025], [2.696, 7.109, 22.333], [9.691, 3.227, 23.8], [9.677, 2.51, 20.105], [9.759, 7.373, 20.26], [4.475, 3.175, 19.698], [0.896, 8.741, 19.801], [9.698, 8.479, 23.81], [8.199, 8.922, 19.787], [6.246, 7.618, 20.109], [0.069, 1.163, 12.477], [7.945, 5.994, 22.041], [9.694, 1.857, 22.328], [3.364, 10.234, 16.263], [9.696, 7.11, 22.334], [2.696, 5.667, 23.854], [4.392, 6.943, 18.324], [6.192, 2.075, 20.228], [2.254, 5.377, 16.635], [4.109, 8.283, 14.869], [2.696, 3.227, 23.792], [0.94, 3.267, 21.842], [9.696, 0.422, 23.861], [2.695, 1.856, 22.323], [7.944, 3.267, 21.839], [0.848, 2.818, 17.62], [9.694, 5.667, 23.854], [0.946, 5.992, 22.04], [9.89, 9.944, 19.798], [0.945, 8.517, 21.852], [6.3, 0.991, 17.708], [0.944, 9.774, 23.435], [6.195, 7.109, 22.333], [6.193, 3.225, 23.793], [3.087, 0.535, 18.245], [2.934, 4.405, 19.453], [8.161, 7.647, 18.2], [4.446, 5.992, 22.036], [2.695, 8.479, 23.806], [0.794, 1.624, 16.91], [9.196, 10.015, 14.793], [1.918, 5.386, 13.696], [0.627, 5.089, 19.189], [10.393, 0.576, 10.11], [8.637, 5.569, 13.271], [10.393, 0.29, 11.449], [7.336, 0.087, 14.053], [6.688, 8.718, 14.818], [0.748, 4.42, 15.572], [2.644, 9.744, 19.701], [9.978, 5.516, 13.749], [0.513, 1.704, 15.573], [3.736, 0.842, 12.578], [7.678, 6.33, 13.867], [3.79, 9.259, 15.58], [6.687, 6.331, 16.491], [0.596, 0.045, 14.213], [8.284, 7.406, 15.652], [0.957, 7.542, 18.173]]}, "structure_after_r2SCAN": {"cell_angstrom": [10.5, 10.5, 29.0], "elements": "Si O O O O O Si Si Si O O Si O O O O Si O Si O O Si Si O O O Si O O Si O O Si Si O Si O Si O O Si Si Si O O O O O Si O O O O O O O O O Si O O O Si O Si O Si O O O Si O Hf Hf Hf O O O O O O O O O O O O Hf Hf Hf O O Hf Hf Hf O Hf Hf O Hf Hf O O O O O Hf O O O Hf Hf O Hf O O O Hf O Hf O O O O O O O O Hf O O O O O O Hf Hf Hf O Hf O O O O B O O O O B B Bi O Bi O O O O O B O Bi Bi O", "tags": "11100010111010010101100000010100011110001100100101010010101101101001010122221122211221111112112221212121112211112111221221111222221221212221112211111111111111111111", "positions_angstrom": [[0.723, 5.94, 12.572], [9.025, 5.283, 9.752], [4.529, 0.024, 10.146], [1.648, 9.165, 5.517], [3.771, 7.743, 5.139], [7.476, 1.032, 5.78], [3.801, 2.413, 12.157], [8.667, 5.42, 8.193], [7.775, 5.044, 10.755], [8.762, 8.141, 9.97], [6.993, 3.838, 10.064], [5.131, 8.196, 5.926], [1.929, 7.088, 12.119], [7.151, 5.95, 8.073], [3.136, 3.356, 7.082], [6.876, 6.415, 10.811], [9.757, 3.975, 6.171], [8.309, 4.613, 12.207], [4.71, 3.02, 7.054], [5.122, 2.689, 11.301], [1.975, 4.343, 9.223], [0.182, 9.459, 6.133], [2.316, 7.725, 5.835], [6.136, 0.165, 7.802], [9.752, 8.157, 5.796], [8.655, 4.036, 7.359], [6.038, 0.501, 6.243], [2.514, 9.481, 11.351], [9.465, 2.635, 5.366], [2.128, 4.156, 10.804], [4.958, 1.707, 6.116], [1.26, 6.576, 5.416], [10.224, 6.617, 5.981], [4.003, 10.06, 11.624], [3.789, 3.475, 13.411], [5.992, 2.611, 9.953], [10.793, 5.923, 16.346], [5.891, 5.716, 7.084], [1.317, 1.88, 8.384], [0.708, 3.971, 6.888], [5.973, 10.402, 9.375], [3.58, 5.088, 13.028], [0.189, 0.71, 8.543], [9.818, 6.382, 7.552], [7.324, 8.501, 12.2], [0.458, 9.828, 7.709], [9.933, 0.17, 5.417], [6.786, 1.182, 9.997], [9.016, 1.282, 6.134], [2.489, 2.628, 11.218], [6.062, 6.858, 5.91], [0.882, 8.012, 9.944], [9.345, 1.273, 7.754], [4.539, 5.926, 7.976], [3.485, 7.542, 9.828], [2.402, 7.455, 7.446], [9.992, 6.92, 11.946], [9.585, 5.311, 5.243], [2.254, 7.97, 10.799], [3.381, 5.024, 11.402], [4.741, 8.423, 7.497], [4.831, 8.945, 12.404], [10.073, 8.121, 10.88], [5.104, 2.772, 8.599], [7.312, 7.994, 10.683], [5.697, 9.625, 5.42], [1.774, 3.389, 7.953], [0.804, 4.693, 11.522], [5.662, 4.224, 6.485], [4.757, 6.056, 13.455], [3.788, 7.325, 8.252], [6.407, 8.894, 9.71], [5.449, 4.67, 23.304], [8.95, 9.922, 23.322], [7.199, 2.006, 22.208], [8.949, 0.89, 21.93], [3.64, 7.422, 20.099], [5.629, 10.078, 18.278], [7.201, 8.628, 23.692], [5.45, 3.417, 21.72], [8.953, 8.672, 21.737], [10.187, 9.461, 11.818], [2.065, -0.037, 17.698], [7.197, 5.817, 23.737], [7.196, 0.571, 23.744], [7.297, 0.784, 15.822], [6.859, 4.656, 19.241], [3.475, 6.165, 18.26], [5.312, 8.584, 19.595], [5.934, 7.695, 13.519], [8.138, 10.365, 18.852], [5.449, 0.89, 21.922], [10.724, 6.454, 18.263], [2.034, 3.295, 19.546], [5.449, 9.924, 23.319], [1.949, 0.891, 21.923], [1.949, 4.671, 23.31], [7.428, 6.372, 18.359], [5.452, 8.669, 21.736], [8.815, 3.399, 19.501], [8.948, 4.67, 23.308], [9.218, 5.282, 18.925], [3.699, 0.574, 23.74], [8.565, 2.562, 17.802], [5.412, 2.202, 17.966], [3.698, 2.06, 20.03], [3.701, 7.26, 22.217], [10.696, 3.378, 23.683], [10.688, 2.639, 19.996], [10.784, 7.491, 20.105], [5.465, 3.338, 19.626], [1.879, 8.962, 19.608], [10.702, 8.63, 23.693], [9.15, 9.008, 19.67], [7.221, 7.745, 20.02], [0.396, 1.058, 12.514], [8.95, 6.145, 21.924], [10.698, 2.008, 22.212], [4.186, 10.75, 16.111], [10.701, 7.261, 22.218], [3.701, 5.818, 23.737], [5.371, 7.053, 18.229], [7.178, 2.205, 20.113], [3.224, 5.309, 16.514], [4.56, 8.486, 15.054], [3.7, 3.378, 23.675], [1.945, 3.418, 21.726], [10.7, 0.573, 23.744], [3.699, 2.007, 22.206], [8.949, 3.418, 21.722], [2.196, 2.248, 17.749], [10.699, 5.818, 23.738], [1.951, 6.143, 21.924], [10.795, 10.068, 19.76], [1.95, 8.668, 21.736], [7.205, 1.127, 17.702], [1.949, 9.925, 23.318], [7.2, 7.26, 22.216], [7.198, 3.376, 23.677], [3.954, 0.738, 18.255], [3.889, 4.552, 19.383], [9.098, 7.76, 18.022], [5.451, 6.143, 21.919], [3.699, 8.63, 23.69], [1.676, 1.121, 17.044], [9.713, 9.863, 14.768], [2.057, 5.387, 13.726], [1.561, 5.045, 18.787], [10.47, 0.577, 10.132], [8.701, 5.459, 13.208], [10.558, 0.25, 11.465], [7.887, 0.023, 14.022], [7.168, 8.686, 14.813], [1.568, 4.407, 15.67], [3.657, 9.921, 19.754], [10.026, 5.412, 13.715], [1.148, 1.298, 15.815], [3.818, 0.857, 12.623], [7.782, 6.293, 13.772], [4.421, 9.622, 15.59], [7.52, 6.199, 16.46], [1.1, -0.113, 14.178], [8.88, 7.319, 15.365], [1.99, 7.614, 18.062]]}, "run_times": ["melt and quench of 2 cells with the learned potential PET-MAD, 64 runs (164 atoms): 2,165 to 8,249 s each on 4 vCPUs (AMD EPYC, Intel Xeon).", "r²SCAN relaxation, 128 runs (164 atoms): 113 to 926 s each on 16 vCPUs (AMD EPYC, Intel Xeon).", "HSE06 single point, 4 runs (164 atoms): 850 to 1,168 s each on 16 vCPUs (Intel Xeon)."]}